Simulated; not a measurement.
{"material": "amorphous SiO₂/largely crystalline HfO₂ with an oxide layer of 75% Ga and 25% Y", "family": "dipole layers between amorphous silica and largely crystalline hafnia", "design": {"dopant": "Ga", "codopant": "Y", "share": 25}, "added_cations_1e14_per_cm2": {"Ga": 5.44, "Y": 1.81}, "method": "Learned potentials made this structure. NEP89 quenched the two films, and PET-MAD relaxed them, and then, with every mass set to 25 u, melted the middle of the stack at 5000 K, held it at 3200 K for 4.5 ps, cooled it to 1400 K in 9 ps and then to 100 K, and relaxed it. r²SCAN at 500 eV (PAW, Γ point, dipole correction) then relaxed it for up to 12 steps, towards 0.12 eV/Å. Atoms tagged 0 stayed where the potentials put them, and those tagged 2 moved as one body. The undoped stacks' and crystalline oxides' values were calculated beforehand in the DFT code, with the same PAW files. A threshold shift is the vacuum step of a blank, which is the same stack with a layer of HfO₂, less this stack's.", "check_against_measurements": "This method missed its check: for six elements, differences between mean shifts were 0.32 V off, where 0.25 was allowed and predicting no change gives 0.44. That supports a large change's direction, and not its size. The other quantities are unchecked. No measured shift was compared for Ga. Measured with Y alone, in other stacks: −0.14 V for 0.1 nm of its oxide, and −0.22 V for 0.7 nm (Zheng et al., IEEE Transactions on Electron Devices, 2022).", "limits": "There is no silicon channel, gate metal or fixed charge, and the layer was put at the interface by hand. The potentials have no explicit long-range electrostatics. PET-MAD's energies favour large dipoles more than r²SCAN's do, so it probably exaggerates differences between layers. The slab's free faces can set its gap. The melt's height is fixed by an assumed volume for each oxide, which the added thickness mostly repeats.", "note": "This is one small glass. Its step scatters from glass to glass by 0.6 to 1.2 V, depending on the layer, so only the mean of many is a prediction. A state's shares are as the DFT code divides it among the atoms, and another division would give other shares.", "zero_of_the_shifts": "The blank only adds HfO₂ to HfO₂, which should shift nothing, yet its vacuum step lies 0.26 ± 0.05 V from that of the stack with no layer, for an unknown cause. So the zero of these shifts is unsure by about that much, and those from the blank were mostly more negative than the measured ones. This layer's mean shift is negative from the blank and positive from the stack with no layer, so the calculation doesn't show which way it moves a threshold.", "threshold_shift_of_all_cells_V": {"mean": -0.03, "standard_error": 0.063, "cells": 128, "mean_from_the_stack_with_no_layer": 0.234}, "r2SCAN": {"vacuum_step_hafnia_less_silica_eV": -1.413, "slab_gap_eV": 4.335, "highest_filled_state_shares": {"O": 0.95, "Si": 0.0, "Hf": 0.04, "Ga": 0.01, "Y": 0.0}, "lowest_empty_state_shares": {"O": 0.42, "Si": 0.0, "Hf": 0.56, "Ga": 0.02, "Y": 0.0}, "threshold_shift_V": -0.511, "largest_force_left_eV_per_angstrom": 0.083, "dopants": {"Ga": {"effective_coordination_number": 4.24, "oxygen_bond_angstrom": 1.873, "share_of_its_oxygens_on_Si": 0.29, "share_of_its_oxygens_on_Hf": 0.67}, "Y": {"effective_coordination_number": 6.42, "oxygen_bond_angstrom": 2.327, "share_of_its_oxygens_on_Si": 0.17, "share_of_its_oxygens_on_Hf": 0.75}}, "Si_O_Si_bridges": 43, "oxygens_on_one_Si": 10, "O_O_bonds": 0}, "structure_from_the_learned_potentials": {"cell_angstrom": [10.5, 10.5, 29.0], "elements": "O O O O O Si O Si O O O O Si O Si O Si O Si O O O O Si O Si Si Si O Si O O O Si O Si Si O Si Si O O Si O O Si O Si O O O O O O O Si Si O O O O Si O O O O O O Si O O Si O O O O Hf O Hf Hf Hf Hf O O O O O O O Hf O O O O O O Hf O Hf Hf O O O O O O Hf O O O O Hf O Hf O O O Hf O Hf O O O O Hf O O O O O Hf Hf Hf O O Hf Hf O O Hf O Hf Hf Hf O Ga Ga O Ga O O Ga O O Y O O O Ga O O Y Ga O", "tags": "11101000101010011001111111101001000111111101001000110011101000000100001011211122222121222121112122121111212211212121222222112212221211111211211211111111111111111111", "positions_angstrom": [[4.335, 1.627, 10.671], [2.512, 7.838, 10.115], [6.791, 5.223, 12.149], [7.817, 4.798, 8.12], [1.506, 5.282, 10.88], [1.522, 1.25, 6.369], [5.402, 3.393, 7.863], [4.64, 0.647, 6.5], [4.32, 0.613, 15.628], [2.52, 8.545, 5.549], [4.051, 4.775, 9.872], [1.077, 5.396, 6.85], [4.525, 0.397, 9.598], [9.558, 6.74, 8.081], [8.636, 4.002, 6.964], [9.531, 1.402, 9.867], [2.946, 7.879, 11.694], [3.071, 0.876, 6.255], [10.462, 2.067, 8.723], [4.097, 8.957, 12.032], [1.729, 8.309, 12.641], [7.703, 6.673, 10.051], [2.94, 1.48, 13.112], [9.035, 7.698, 13.959], [0.912, 3.097, 9.588], [1.428, 8.767, 14.187], [5.648, 9.224, 11.682], [1.106, 8.886, 6.266], [8.814, 6.994, 12.509], [4.436, 5.568, 5.868], [0.708, 10.421, 5.806], [5.202, 2.678, 13.088], [4.964, 9.688, 5.867], [10.241, 6.297, 6.662], [1.336, 2.779, 5.764], [6.934, 10.006, 14.159], [3.091, 5.059, 11.147], [9.842, 0.95, 12.528], [3.952, 2.29, 12.112], [9.275, 1.966, 11.417], [2.684, 8.423, 15.158], [9.567, 4.965, 10.048], [2.011, 4.146, 6.396], [0.06, 7.877, 14.474], [1.316, 8.785, 7.893], [4.153, 4.334, 8.348], [3.154, 3.685, 11.95], [5.995, 3.208, 6.339], [0.04, 7.7, 5.884], [4.352, 5.691, 7.489], [9.548, 5.09, 16.595], [10.34, 3.244, 11.855], [7.597, 3.036, 6.233], [9.241, 5.176, 5.994], [3.057, 10.22, 9.438], [0.355, 4.201, 10.602], [7.444, 6.597, 11.664], [9.753, 3.099, 7.705], [6.434, 7.848, 11.886], [5.626, 4.54, 5.474], [3.855, 8.33, 7.788], [4.02, 8.399, 6.158], [4.667, 7.1, 5.422], [5.421, 1.825, 5.735], [1.115, 1.322, 7.914], [5.655, 9.893, 10.211], [2.792, 3.655, 7.749], [5.012, 0.698, 8.085], [2.661, 8.774, 8.81], [3.067, 4.83, 5.354], [3.542, 6.379, 11.958], [8.626, 5.834, 9.05], [3.868, 0.633, 18.183], [2.473, 2.498, 16.774], [2.242, 1.991, 23.645], [2.363, 2.949, 19.532], [5.629, 6.785, 18.301], [5.793, 8.215, 19.708], [7.492, 8.388, 23.218], [2.24, 5.802, 22.122], [0.491, 8.39, 23.22], [0.492, 3.138, 23.22], [7.492, 6.915, 21.83], [9.221, 8.251, 19.564], [0.491, 9.64, 21.635], [1.116, 10.351, 14.333], [0.492, 1.667, 21.83], [5.742, 7.243, 23.644], [0.492, 4.39, 21.637], [9.292, 6.639, 18.09], [9.239, 9.682, 23.591], [5.27, 3.215, 16.036], [5.63, 3.091, 19.057], [7.794, 3.536, 14.254], [9.24, 1.991, 23.644], [9.222, 0.256, 20.023], [3.992, 8.388, 23.221], [7.49, 1.666, 21.83], [4.101, 9.616, 19.466], [5.741, 5.802, 22.122], [9.005, 2.938, 19.692], [2.19, 0.211, 20.018], [5.695, 5.476, 20.043], [7.923, 2.631, 17.063], [2.241, 7.242, 23.646], [7.351, 5.429, 18.155], [5.74, 0.553, 22.119], [9.241, 7.241, 23.645], [5.823, 0.249, 19.986], [2.146, 5.478, 20.082], [3.989, 4.388, 21.639], [0.593, 9.258, 19.47], [7.491, 9.639, 21.634], [3.71, 2.422, 15.143], [3.989, 9.638, 21.637], [3.852, 5.796, 18.235], [2.239, 9.683, 23.594], [2.24, 0.553, 22.12], [0.492, 6.916, 21.831], [9.241, 0.554, 22.119], [5.741, 1.992, 23.645], [5.74, 4.434, 23.596], [5.762, 6.356, 16.274], [0.521, 0.238, 18.07], [7.491, 3.138, 23.22], [3.991, 1.666, 21.831], [8.166, 6.828, 15.041], [3.991, 6.915, 21.834], [7.489, 4.389, 21.637], [2.238, 4.433, 23.597], [9.255, 1.396, 18.363], [9.241, 5.802, 22.121], [7.33, 4.055, 19.582], [0.56, 7.61, 17.995], [7.636, 0.187, 17.947], [0.863, 1.649, 13.646], [3.936, 4.239, 19.565], [9.241, 4.432, 23.593], [2.474, 8.258, 19.437], [7.492, 9.393, 19.503], [5.742, 9.684, 23.593], [0.552, 4.075, 19.52], [0.729, 3.783, 16.295], [3.991, 3.138, 23.221], [7.58, 7.925, 17.659], [2.168, 1.41, 18.359], [8.352, 2.124, 15.266], [6.254, 10.307, 12.734], [2.14, 6.648, 18.525], [7.757, 2.416, 11.512], [7.169, 0.786, 15.083], [6.866, 7.761, 15.938], [10.166, 2.188, 15.258], [1.812, 3.377, 14.566], [7.236, 4.715, 15.998], [5.906, 9.01, 15.021], [4.602, 8.608, 17.534], [0.243, 2.756, 17.956], [4.09, 9.302, 15.889], [9.475, 5.519, 19.778], [8.313, 9.17, 14.015], [5.816, 1.447, 17.388], [6.857, 3.478, 12.67], [1.276, 5.055, 17.829]]}, "structure_after_r2SCAN": {"cell_angstrom": [10.5, 10.5, 29.0], "elements": "O O O O O Si O Si O O O O Si O Si O Si O Si O O O O Si O Si Si Si O Si O O O Si O Si Si O Si Si O O Si O O Si O Si O O O O O O O Si Si O O O O Si O O O O O O Si O O Si O O O O Hf O Hf Hf Hf Hf O O O O O O O Hf O O O O O O Hf O Hf Hf O O O O O O Hf O O O O Hf O Hf O O O Hf O Hf O O O O Hf O O O O O Hf Hf Hf O O Hf Hf O O Hf O Hf Hf Hf O Ga Ga O Ga O O Ga O O Y O O O Ga O O Y Ga O", "tags": "11101000101010011001111111101001000111111101001000110011101000000100001011211122222121222121112122121111212211212121222222112212221211111211211211111111111111111111", "positions_angstrom": [[4.333, 1.596, 10.622], [2.493, 7.778, 10.072], [6.746, 5.044, 12.07], [7.817, 4.798, 8.12], [1.437, 5.193, 10.979], [1.522, 1.25, 6.369], [5.402, 3.393, 7.863], [4.64, 0.647, 6.5], [4.216, 0.185, 15.506], [2.52, 8.545, 5.549], [3.991, 4.713, 9.881], [1.077, 5.396, 6.85], [4.52, 0.353, 9.584], [9.558, 6.74, 8.081], [8.636, 4.002, 6.964], [9.502, 1.339, 9.786], [2.87, 7.74, 11.659], [3.071, 0.876, 6.255], [10.462, 2.067, 8.723], [3.98, 8.849, 12.029], [1.609, 8.061, 12.588], [7.641, 6.635, 10.018], [2.882, 1.28, 13.006], [8.916, 7.434, 13.94], [0.887, 3.076, 9.62], [1.316, 8.482, 14.138], [5.536, 9.067, 11.67], [1.106, 8.886, 6.266], [8.715, 6.829, 12.452], [4.436, 5.568, 5.868], [0.708, 10.421, 5.806], [5.146, 2.517, 13.05], [4.964, 9.688, 5.867], [10.241, 6.297, 6.662], [1.336, 2.779, 5.764], [6.766, 9.653, 14.193], [3.031, 4.943, 11.168], [9.77, 0.758, 12.38], [3.896, 2.168, 12.08], [9.189, 1.836, 11.336], [2.529, 8.086, 15.129], [9.534, 4.953, 10.062], [2.011, 4.146, 6.396], [-0.064, 7.64, 14.441], [1.316, 8.785, 7.893], [4.153, 4.334, 8.348], [3.093, 3.561, 11.951], [5.995, 3.208, 6.339], [0.04, 7.7, 5.884], [4.352, 5.691, 7.489], [9.388, 4.593, 16.505], [10.195, 3.133, 11.824], [7.597, 3.036, 6.233], [9.241, 5.176, 5.994], [3.034, 10.212, 9.441], [0.275, 4.142, 10.647], [7.345, 6.457, 11.614], [9.753, 3.099, 7.705], [6.288, 7.667, 11.855], [5.626, 4.54, 5.474], [3.855, 8.33, 7.788], [4.02, 8.399, 6.158], [4.667, 7.1, 5.422], [5.421, 1.825, 5.735], [1.115, 1.322, 7.914], [5.583, 9.789, 10.221], [2.792, 3.655, 7.749], [5.012, 0.698, 8.085], [2.661, 8.774, 8.81], [3.067, 4.83, 5.354], [3.513, 6.27, 11.942], [8.626, 5.834, 9.05], [3.747, 0.009, 18.043], [2.3, 1.917, 16.666], [2.137, 1.285, 23.564], [2.259, 2.314, 19.408], [5.492, 6.19, 18.23], [5.67, 7.583, 19.644], [7.387, 7.683, 23.137], [2.136, 5.096, 22.042], [0.387, 7.684, 23.14], [0.387, 2.432, 23.139], [7.387, 6.21, 21.749], [9.094, 7.616, 19.515], [0.386, 8.934, 21.555], [1.064, 10.078, 14.245], [0.388, 0.961, 21.75], [5.638, 6.538, 23.563], [0.387, 3.684, 21.557], [9.15, 6.067, 18.051], [9.135, 8.977, 23.51], [5.138, 2.759, 16.028], [5.541, 2.477, 18.973], [7.7, 3.138, 14.178], [9.136, 1.285, 23.563], [9.147, -0.404, 19.924], [3.888, 7.683, 23.14], [7.386, 0.96, 21.749], [3.981, 9.005, 19.378], [5.636, 5.096, 22.041], [8.887, 2.276, 19.655], [2.098, -0.434, 19.932], [5.581, 4.826, 19.959], [7.81, 2.151, 17.029], [2.136, 6.536, 23.566], [7.219, 4.89, 18.093], [5.636, -0.153, 22.039], [9.137, 6.536, 23.565], [5.7, -0.394, 19.903], [2.046, 4.823, 20.008], [3.885, 3.682, 21.558], [0.473, 8.645, 19.388], [7.386, 8.934, 21.553], [3.584, 2.003, 15.101], [3.885, 8.933, 21.556], [3.734, 5.174, 18.154], [2.134, 8.978, 23.514], [2.136, -0.152, 22.04], [0.387, 6.211, 21.75], [9.137, -0.152, 22.038], [5.636, 1.287, 23.564], [5.636, 3.728, 23.516], [5.656, 5.872, 16.183], [0.424, -0.342, 17.99], [7.386, 2.432, 23.14], [3.887, 0.96, 21.75], [8.076, 6.488, 14.973], [3.886, 6.209, 21.753], [7.384, 3.683, 21.556], [2.134, 3.727, 23.516], [9.142, 0.798, 18.291], [9.137, 5.097, 22.04], [7.254, 3.447, 19.478], [0.44, 7.013, 17.959], [7.514, -0.365, 17.884], [0.777, 1.354, 13.547], [3.847, 3.596, 19.485], [9.136, 3.726, 23.513], [2.373, 7.629, 19.36], [7.366, 8.781, 19.406], [5.637, 8.978, 23.513], [0.443, 3.437, 19.45], [0.556, 3.295, 16.227], [3.887, 2.432, 23.141], [7.451, 7.39, 17.611], [2.058, 0.796, 18.228], [8.218, 1.711, 15.202], [6.143, 10.084, 12.781], [2.024, 6.026, 18.47], [7.657, 2.239, 11.397], [6.987, 0.406, 15.159], [6.723, 7.313, 15.89], [10.022, 1.772, 15.137], [1.689, 3.031, 14.534], [7.088, 4.237, 15.939], [5.774, 8.596, 15.003], [4.502, 8.055, 17.458], [0.083, 2.199, 17.854], [3.946, 8.9, 15.896], [9.322, 4.847, 19.697], [8.184, 8.897, 14.035], [5.72, 0.917, 17.281], [6.786, 3.29, 12.58], [1.122, 4.488, 17.785]]}, "run_times": ["melt and quench of 2 cells with the learned potential PET-MAD, 64 runs (164 atoms): 2,656 to 9,174 s each on 4 vCPUs (AMD EPYC, Intel Xeon).", "r²SCAN relaxation, 128 runs (164 atoms): 116 to 869 s each on 16 vCPUs (AMD EPYC, Intel Xeon).", "HSE06 single point, 4 runs (164 atoms): 796 to 1,583 s each on 16 vCPUs (Intel Xeon)."]}